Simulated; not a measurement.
{"formula": "NaUSiO5", "space_group": "C2/c", "property": "refractive index and optical absorption", "method": {"name": "r²SCAN+U by independent particles, moved to HSE06's gap, without excitons, local fields, phonons or spin–orbit coupling", "program": "dft", "known_error": "We have no test on magnets, and in our tests on 54 other crystals with direct gaps over 1.2 eV, it missed the refractive index measured below the gap by 3% on average."}, "notes": ["In a magnet one shift for all transitions is crude, and those within an ion's own shell, which colour many such crystals, are missing. With uranium, spin–orbit coupling could lower the edge by anything from almost nothing to about 1.2 eV, and no value from this spectrum is corrected for that. If p, d or f levels of uranium form a band edge, spin–orbit coupling mixes them, which can brighten a weak or forbidden transition, though not one that parity forbids, and can shrink the spread between polarisations. r²SCAN+U misplaces the f levels of uranium, so the transitions from or to them are unreliable.", "Spin–orbit coupling, which is left out, splits a partly filled f shell, and may change the gap and this spectrum markedly.", "The onsets share the error of HSE06's gap. We have no test on such magnets, and in our tests on four magnetic dioxides of actinides HSE06 missed the measured gap by 0.3 eV on average.", "The remaining notes are on the crystal's structure and ground state.", "The ground state's moments on uranium are the spins alone, without the orbital moments that spin–orbit coupling brings. The real moments on uranium, and their order, may be quite different, or they may vanish.", "In our tests on UO₂, CeO₂ and CeF₃, the gap in r²SCAN+U was about 1 to 3 eV too narrow (against the measured gaps in Chen and Kaltsoyannis, J. Phys. Chem. C 126, 11426, 2022; Lukens et al., Chemical Science, 2023; and Itoh et al., Journal of Luminescence, 2009).", "With spin–orbit coupling a gap in r²SCAN+U is usually too narrow, so it needn't be nearer the real one than the gap without.", "r²SCAN+U can choose the wrong magnetic order, or give one to a crystal that really has none."], "structure": {"cell": {"a": 7.063, "b": 9.021, "c": 7.793, "beta": 114.61}, "sites": [["Na", "4e", 0, 0.3386, 0.25], ["U", "4a", 0, 0, 0], ["Si", "4e", 0, 0.678, 0.25], ["O", "4e", 0, 0.0857, 0.25], ["O", "8f", 0.0968, 0.2165, 0.635], ["O", "8f", 0.1768, 0.4326, 0.8965]], "relaxed_in": "r²SCAN+U (U = 1 eV on uranium)", "starting_structure": "a calculated one from the Alexandria database"}, "values": {"refractive_index_at_long_wavelengths": 1.81, "electronic_permittivity": 3.27, "refractive_index_at_589_nm": 1.84, "refractive_index_at_589_nm_by_polarisation": {"at 13° from a": 1.8, "along b": 1.82, "at 12° from c": 1.9}, "birefringence_at_long_wavelengths": 0.085, "birefringence_at_589_nm": 0.093, "abbe_number": 35, "onset_of_direct_absorption_at_1_per_μm_eV": 5.12, "onset_above_band_gap_eV": 1.14, "onset_of_direct_absorption_at_10_per_μm_eV": 5.35, "direct_absorption_at_589_nm_per_μm": 0, "efficiency_of_an_ideal_solar_cell_0.5_μm_thick_by_direct_absorption_percent": 0.0}, "ground_state": {"method": "r²SCAN+U", "program": "dft", "energy_above_hull_meV_per_atom": 0, "magnetic_order": "antiferromagnetic"}, "notes_on_the_results": {"notes": ["Every transition is moved up by 1.34 eV, which makes the least direct gap 3.98 eV, as in HSE06. That is also its band gap, to within 0.02 eV.", "The transition across r²SCAN+U's least direct gap, at Γ, is forbidden or nearly so: its Kane energy 2|p|²/m is under 0.01 eV. No transition at that point up to 3.0 eV higher has a mean Kane energy of 1 eV.", "Direct absorption that is under 1 per μm, but can still matter in a thick piece, begins at the least direct gap of 3.98 eV.", "Some polarisation reaches 1 per μm at 5.06 eV, and at 5.16 eV all of them do, a spread of 0.11 eV. The first polarisation lies at 10° from a and the last at 44° from c, 80° apart.", "Up to 11 eV, the mean ε₂, smoothed by 0.1 eV, has peaks of 2.7 at 6.1 eV, 2.6 at 8.4 eV, 3.0 at 9.7 eV and 3.2 at 10.5 eV."]}, "run_times": {"this_property": ["HSE06 single point with band energies, 2 runs (16 atoms, 45 k-points, spin-polarised): 4.0 min (bands at 6 k-points) and 4.5 min (bands at 9 k-points) on 16 vCPUs (AMD EPYC).", "PBEsol+U single point, 2 runs (16 atoms, 12 k-points, spin-polarised): 13 to 18 s each on 4 vCPUs (Intel Xeon).", "PBEsol+U search for the lowest filling of the orbitals (16 atoms, 12 k-points, spin-polarised, light settings): 41 s on 4 vCPUs (Intel Xeon).", "r²SCAN+U single point with independent-particle optics, 2 runs (16 atoms, 160 k-points, spin-polarised): 46 s (1 k-point for the optics, 50 empty bands) and 14 min (73 empty bands, k·p interpolation between the k-points) on 16 vCPUs (AMD EPYC).", "Together these used 6.3 vCPU-hours."]}}